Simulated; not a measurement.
{"formula": "Ti6PtSn", "space_group": "Pm-3", "property": "magnetic ordering temperature, exchange couplings and magnons", "method": {"name": "r²SCAN linear response, with a classical Monte Carlo", "program": "The DFT code and UppASD 6.0.2"}, "notes": ["The spins are turned slightly, with all the electrons free to relax, and the energy is mapped on E = −Σ J e·e over pairs of unit vectors, so a positive J favours parallel spins.", "The model leaves out anisotropy, which can hold a collinear order against a small gain.", "The Curie–Weiss temperature is much rougher than an ordering temperature, and can have the wrong sign where couplings compete.", "A coupling's neighbours are the number of such pairs that an atom of its first site has, on average.", "The values leave out spin–orbit coupling."], "caution": "Some of these results are doubtful; see the notes after them.", "values": {"curie_temperature_K": null, "mean_field_temperature_K": null, "curie_weiss_temperature_K": 2.7, "model_keeps_the_order": false, "magnon_bandwidth_meV": null, "mean_spins_with_what_they_induce_μB": {"Ti": 0.08}, "chief_couplings": [{"pair": "Ti–Ti", "distance_Å": 2.45, "neighbours": 1, "J_meV": 0.31}, {"pair": "Ti–Ti", "distance_Å": 2.67, "neighbours": 1, "J_meV": -0.38}, {"pair": "Ti–Ti", "distance_Å": 3.14, "neighbours": 8, "J_meV": -0.02}, {"pair": "Ti–Ti", "distance_Å": 4.73, "neighbours": 8, "J_meV": 0.04}, {"pair": "Ti–Ti", "distance_Å": 4.85, "neighbours": 8, "J_meV": 0.02}, {"pair": "Ti–Ti", "distance_Å": 5.12, "neighbours": 2, "J_meV": -0.24}, {"pair": "Ti–Ti", "distance_Å": 5.12, "neighbours": 2, "J_meV": 0.06}, {"pair": "Ti–Ti", "distance_Å": 5.12, "neighbours": 2, "J_meV": 0.0}, {"pair": "Ti–Ti", "distance_Å": 7.79, "neighbours": 1, "J_meV": 0.11}]}, "structure": {"cell": {"a": 5.119}, "sites": [["Ti", "6f", 0.2396, 0, 0.5], ["Pt", "1a", 0, 0, 0], ["Sn", "1b", 0.5, 0.5, 0.5]], "relaxed_in": "r²SCAN", "starting_structure": "a calculated one from the Open Quantum Materials Database"}, "ground_state": {"method": "r²SCAN", "program": "dft", "energy_above_hull_meV_per_atom": 24, "magnetic_order": "ferromagnetic", "kind_of_order_is_decided_in_this_method": false}, "notes_on_the_results": {"notes": ["No d or f shell in it has a moment of over 0.25 μB, so the model takes the atoms with the largest moments for its spins. Such moments needn't act as rigid spins, so its temperatures may be far off.", "In this calculation it is a metal.", "All of one atom's couplings add up to: Ti +0.70 meV. The model fades them out between 12 and 24 Å, and each sum is of the faded ones, though the chief couplings are given whole. Couplings that aren't listed change these sums markedly.", "Cooled in UppASD, the model ends in a spiral or canted state, 0.41 meV per spin below this order. That gain is 53.9% of the cooled state's energy. In that state the Ti–Ti pairs at 2.67 Å that are parallel in this order have a mean cosine of −0.98, and the Ti–Ti pairs at 5.12 Å that are parallel in this order have a mean cosine of −0.24.", "In a classical Monte Carlo (UppASD) the cooled state orders at 3.6 K, against 6.2 K in mean field. Since that state isn't the collinear order that was calculated, neither of its temperatures is given as a value. Couplings from small turns may not hold so far from the calculated order, so they suggest only that turning some spins would lower it. Moments this small change their size as they turn, which the model leaves out, so the temperatures may be wrong by a factor of two or more.", "The response is on a k-mesh of 686 points, with a smearing of 0.1 eV.", "A metal's distant couplings converge slowly. In our test on 142 metals of up to 16 atoms, by the force theorem, a k-mesh 1.5 times as fine, with the couplings faded out by 36 Å, changed the mean-field temperature by a median 1%. It changed those stiffnesses and magnon speeds that we would give as values by a median 3%, and one in ten by over 14%, and it reversed the order's stability against small turns in 9 of the metals.", "The remaining notes are on the crystal's structure and ground state.", "The magnetic order is undecided, since the lowest states are too close to rank with confidence. DFT often gives a metal weak moments that the real one lacks, so this one's may not be real."]}, "run_times": {"this_property": ["r²SCAN single point (8 atoms, 108 k-points, spin-polarised, light settings): 10 s on 4 vCPUs (AMD EPYC).", "r²SCAN single point with exchange couplings (8 atoms, 686 k-points, spin-polarised): 45 min on 8 vCPUs (Intel Xeon).", "UppASD, classical Heisenberg Monte Carlo temperature scan with the model's ground state (6 spins and 7,866 couplings per cell, supercells of some thousands of spins): 7.2 min on 4 vCPUs (AMD EPYC).", "Together these used 6.4 vCPU-hours."]}}